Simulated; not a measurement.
{"formula": "Ba5Bi4", "space_group": "Cmce", "property": "relaxed structure and formation energy", "method": {"name": "r²SCAN+rVV10", "program": "dft"}, "notes": ["A learned potential took the relaxation's first steps, and DFT finished it. No distortion of lower symmetry was looked for, except any that an order of spins or orbitals brings, so the crystal may be unstable against one.", "The values with spin–orbit coupling rest on a further run, with no atom moved. All the others leave it out.", "The hull is built from a list of measured and predicted phases of these elements, in the same method. Most of those were relaxed by a learned potential and then loosely by DFT, which in a few left the potential's cell as it was.", "Without spin–orbit coupling, which lowers free atoms of Tl, Pb, Bi and Po, the cohesive energy is too high.", "A label such as Ba1 counts that element's sites, in the structure's order.", "The formation energy is relative to bcc Ba and rhombohedral Bi.", "Its two gaps alone don't show whether spin–orbit coupling has inverted the bands.", "Without spin–orbit coupling, the gap in r²SCAN+rVV10 of a compound of Pb, Bi or Po can be far wider than the real one, as it is in PbTe and Bi₂Te₃.", "With spin–orbit coupling a gap in r²SCAN+rVV10 is usually too narrow, unless the bands are inverted, so it needn't be nearer the real one than the gap without."], "caution": "Some of these results are doubtful; see the notes after them.", "values": {"formation_energy_eV_per_atom": -1.187, "energy_above_hull_meV_per_atom": 0, "cohesive_energy_eV_per_atom": 3.56, "band_gap_eV": 0.2, "gap_is_direct": false, "least_direct_gap_eV": 0.56, "density_g_per_cm3": 6.59, "volume_Å3_per_atom": 42.6, "magnetic_order": "none", "formation_energy_with_spin_orbit_eV_per_atom": -1.177, "band_gap_with_spin_orbit_eV": 0.08, "least_direct_gap_with_spin_orbit_eV": 0.35, "dimensions_of_bonding": 3, "is_polar": false, "nearest_neighbours_Å": {"Bi–Bi": 3.07, "Ba–Bi": 3.54}, "neighbours": {"Ba1": "6 Bi (2 at 3.59, 2 at 3.68 and 2 at 3.70 Å) and 8 Ba (4 at 4.31 and 4 at 4.35 Å)", "Ba2": "6 Bi at 3.54 to 3.85 Å and 4 Ba (1 at 4.07, 1 at 4.31 and 2 at 4.35 Å)", "Bi1": "7 Ba (4 at 3.54 and 3 at 3.59 Å)", "Bi2": "1 Bi at 3.07 Å and 8 Ba at 3.68 to 3.85 Å"}, "lowest_mixture_of_other_formulas": [{"formula": "Ba4Bi3", "space_group": "Pbam", "share_of_atoms": 0.667, "formation_energy_eV_per_atom": -1.189, "structure_is_by_analogy": true}, {"formula": "Ba11Bi10", "space_group": "Immm", "share_of_atoms": 0.333, "formation_energy_eV_per_atom": -1.142, "structure_is_by_analogy": true}], "energy_above_that_mixture_meV_per_atom": -13}, "structure": {"cell": {"a": 18.035, "b": 9.2, "c": 9.244}, "sites": [["Ba", "4a", 0, 0, 0], ["Ba", "16g", 0.146, 0.1689, 0.335], ["Bi", "8d", 0.199, 0, 0], ["Bi", "8f", 0, 0.1175, 0.6176]], "relaxed_in": "r²SCAN+rVV10", "before_relaxation": {"source": "a guess, made by putting other elements into another crystal's structure, and relaxing or resizing it with learned potentials", "space_group": "Cmce", "cell": {"a": 18.167, "b": 9.255, "c": 9.302}, "sites": [["Ba", "4a", 0, 0, 0], ["Ba", "16g", 0.1462, 0.1705, 0.3344], ["Bi", "8d", 0.1991, 0, 0], ["Bi", "8f", 0, 0.1158, 0.6169]]}}, "notes_on_the_results": {"notes": ["With a gap as narrow as this crystal's, r²SCAN+rVV10 can put the wrong valley lowest, as it does in Ge.", "The Ba₄Bi₃ in the mixture lies 22 meV per atom below a measured form, which is in space group I-43d (COD 4344123).", "Another structure of this formula, one built by analogy with a form of Ba₅Sb₄, in space group Pnma, is level with the crystal, and has nearly the same volume.", "The relaxed crystal is itself among the listed phases, one built by analogy with a form of Ba₅Sb₄.", "No moments survive from a start with parallel spins.", "The band gap is indirect, from Γ to a point near k = (0, 0.02, 0.42). At their nearest, the two edges' k-points lie 0.29 Å⁻¹ apart. The least direct gap lies at a point near k = (0, 0.33, 0). Here k is in the reciprocal axes of the conventional cell."], "on_the_method": {"known_error": "On compounds with a large volume per atom in our tests, it missed measured formation enthalpies by 0.06 eV per atom and volumes by 1.7% on average. Its competing phases and elements may have used any of our builds. Put on one zero, their energies agreed within 0.13 meV per atom in nine of ten, but about one magnetic run in fifty ended in another state."}}, "run_times": {"relaxation_and_ground_state": ["The learned potential PET-MAD, first guess at the structure, which DFT may not use (18 atoms): 15 s on 4 vCPUs (AMD EPYC).", "r²SCAN+rVV10 single point, 2 runs (18 atoms, 3×3×3 k-mesh, spin-polarised): 6 s (light settings) and 9 s on 16 vCPUs (AMD EPYC).", "r²SCAN+rVV10 single point, 2 runs (18 atoms, 3×3×3 k-mesh): 9 s (light settings) and 23 s on 4 vCPUs.", "r²SCAN+rVV10 relaxation, 2 runs (18 atoms): 8 s (48 k-points, 2 steps) and 18 s (36 k-points, 7 steps) on 16 vCPUs (AMD EPYC).", "r²SCAN+rVV10 single point with band energies, 5 runs (18 atoms, 36 k-points): from 7 s (bands at 7 k-points) to 16 s (bands at 30 k-points) on 16 vCPUs (AMD EPYC), summing to 65 s.", "r²SCAN+rVV10+SOC single point with band energies, 2 runs (18 atoms, 3×3×3 k-mesh): 28 s (bands at 12 k-points) and 28 s (with a search for the band edges over many further k-points) on 16 vCPUs.", "Together these used 46 vCPU-minutes."]}}